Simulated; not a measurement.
{"series": "The Ru adatom on RuAl (CsCl type)", "what_changes": "the face", "about": "These values are gathered from the members' own records, and the series may have further members that aren't given here. A pair of members is compared in the methods that have both. The methods disagree on it if two put it in opposite orders, each by more than any stated margin, and it's otherwise too close to tell if one is within that margin. Signs are counted likewise. A percentage is null where the mean size is within the margin. Agreement between methods doesn't show that they're right.", "quantities": [{"quantity": "its migration barrier in the easiest direction, in eV", "methods_and_checks": ["Plane-wave DFT, on the structures of each member's meta-GGA, which began from a learned potential's search. PBEsol and RPBE are single points. A migration barrier is the highest saddle of the lowest route found on which the defect advances without end, over the lowest form that has the same atoms, which needn't lie on that route. The faces are bare and relaxed, and are ideal cuts unless a note says otherwise. A plane's energy here is the mean of an ideal cut's two sides, so a single face of another plane can be lower. This method missed its lab check. The main method differed from 11 measured barriers of a metal's own adatom, on faces of Al, Cu, Ir, Rh and W, by 22% on average (9 too high), and gave no value for 1 more. Our limit for passing is 20%. Vacancies, formation energies and compounds' faces are unchecked."], "members": [{"member": "(100)", "note": "Its cell has 112 sites.", "r²SCAN": 1.39, "PBEsol": 1.52, "RPBE": 1.41}, {"member": "(110)"}, {"member": "(111)", "note": "Its cell has 99 sites. In r²SCAN the Al adatom on (111) forms for under 0.15 eV, so in equilibrium this face wouldn't stay as it was cut. In r²SCAN the Ru vacancy on (111) forms for under 0.15 eV, so in equilibrium this face wouldn't stay as it was cut.", "r²SCAN": 1.15, "PBEsol": 1.28, "RPBE": 1.17}, {"member": "(210)"}, {"member": "(211)"}]}, {"quantity": "its activation energy in the easiest direction, with its effective formation from the bulk at the exact composition, in eV", "methods_and_checks": ["Plane-wave DFT, on the structures of each member's meta-GGA, which began from a learned potential's search. PBEsol and RPBE are single points. A migration barrier is the highest saddle of the lowest route found on which the defect advances without end, over the lowest form that has the same atoms, which needn't lie on that route. The faces are bare and relaxed, and are ideal cuts unless a note says otherwise. A plane's energy here is the mean of an ideal cut's two sides, so a single face of another plane can be lower. This method missed its lab check. The main method differed from 11 measured barriers of a metal's own adatom, on faces of Al, Cu, Ir, Rh and W, by 22% on average (9 too high), and gave no value for 1 more. Our limit for passing is 20%. Vacancies, formation energies and compounds' faces are unchecked."], "members": [{"member": "(100)", "note": "Its cell has 112 sites. Among the single defects, which set the chemical potentials: The search found other magnetic states, lower by up to 0.48 eV in r²SCAN, 0.15 eV in PBEsol and 0.24 eV in RPBE. Their energies are used, but their structures weren't relaxed again. r²SCAN tends to overstate metals' magnetism.", "r²SCAN": 3.23, "PBEsol": 3.36, "RPBE": 2.78}, {"member": "(110)"}, {"member": "(111)", "note": "Its cell has 99 sites. In r²SCAN the Al adatom on (111) forms for under 0.15 eV, so in equilibrium this face wouldn't stay as it was cut. In r²SCAN the Ru vacancy on (111) forms for under 0.15 eV, so in equilibrium this face wouldn't stay as it was cut. Among the single defects, which set the chemical potentials: The search found other magnetic states, lower by up to 0.48 eV in r²SCAN, 0.15 eV in PBEsol and 0.24 eV in RPBE. Their energies are used, but their structures weren't relaxed again. r²SCAN tends to overstate metals' magnetism.", "r²SCAN": 1.44, "PBEsol": 1.61, "RPBE": 1.41}, {"member": "(210)"}, {"member": "(211)"}]}]}